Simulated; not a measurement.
{"material": "amorphous Mg₂Nb₂O₇ on 4H-SiC", "family": "amorphous insulators on GaN and silicon carbide", "design": {"channel": "4H-SiC", "host": "Mg", "guest": "Nb", "share": 0.5, "nitrogen": 0}, "what": "one periodic stack of amorphous Mg₂Nb₂O₇ and 4H-SiC(0001), with two interfaces", "formula": "Mg18Nb18C120H24O75Si120", "method": "Quenched from the melt with the learned potential PET-MAD, and partly relaxed in r²SCAN with the channel's inner planes held. The barriers use this stack's line-up, HSE06 edges for the channel, and dielectric-dependent PBE0 edges for the vibrating glass. The channel is two mirrored halves, whose backs are capped with hydrogen and face each other across a gap.", "check_against_measurements": {"summary": "Barriers for holes were compared with 18 photoemission values from three groups, mostly of simple oxides on GaN. A change of insulator within one group's values was 0.63 eV off, against 1.03 eV for predicting no change, but among the metal oxides alone it was hardly better than predicting no change. Barriers for electrons failed the same check (1.6 eV off, no better than no change), and oxynitrides, the interface's own dipole and the other properties are unchecked.", "properties": {"barrier for holes": {"bar": "missed, with an error in a change of 0.63 eV, where 0.5 was allowed and predicting no change gives 1.03", "least_change_taken_as_resolved": "0.65 eV"}}, "failed": {"barrier for electrons": "an error in a change of 1.63 eV, against a bar of 0.50 and 1.60 for predicting no change"}}, "known_limit": "Against 12 measured cases on GaN and SiC, ten of this method's conduction edges were within about 0.8 eV, as often high as low. MgO's was about 3 eV too low, and that of an oxide of Al and Ti 1.5 eV too high. So a change in the barrier for electrons between insulators was no better than predicting none.", "caveats": ["By our own rule, a cell is partly crystallised if its cations' strongest Bragg peak is over half a perfect crystal's. Glassy ones have 0.15 to 0.4 of it, and some lie between.", "The hybrid's gaps of these glasses can miss those of real films by about 2 eV either way. Silica's is 9.9 eV against a measured 8.9 (Afanas'ev and Stesmans, 2000), and MgO's barriers on GaN are 2.3 eV for holes and 0.1 for electrons, against a measured 1.2 and 2.8 (Supardan and colleagues, 2019)."], "quench_ps": 14.1, "partly_crystallised": false, "strongest_bragg_peak_of_the_cations": 0.346, "barriers_ev": {"electrons": 0.017, "holes": 2.528}, "r2scan_gap_at_one_k_point_ev": 1.646, "largest_force_left_ev_angstrom": 0.056, "structure_from_learned_potential": {"lattice_angstrom": [[9.228, 5.328, 0.0], [-9.228, 5.328, 0.0], [0.0, 0.0, 46.022]], "sites_fractional": [["Si", 0.0024, 0.5055, 0.5962], ["Si", 0.168, 0.8343, 0.5956], ["Si", 0.0004, 0.0039, 0.5948], ["Si", 0.1688, 0.3368, 0.5942], ["Si", 0.3346, 0.6703, 0.5947], ["Si", 0.3366, 0.1685, 0.5941], ["Si", 0.5007, 0.5043, 0.5963], ["Si", 0.666, 0.8365, 0.596], ["Si", 0.5069, 0.0062, 0.5971], ["Si", 0.6738, 0.3332, 0.5968], ["Si", 0.8296, 0.6649, 0.5971], ["Si", 0.8343, 0.1693, 0.5953], ["C", 0.1681, 0.6689, 0.5815], ["C", 0.336, 0.0018, 0.5826], ["C", 0.1689, 0.1693, 0.5812], ["C", 0.3347, 0.5029, 0.5817], ["C", 0.5005, 0.8366, 0.5819], ["C", 0.5043, 0.3368, 0.5834], ["C", 0.6667, 0.6689, 0.5822], ["C", 0.8341, 0.0022, 0.582], ["C", 0.6693, 0.1684, 0.5812], ["C", 0.8355, 0.5029, 0.5821], ["C", 0.9991, 0.8344, 0.5833], ["C", 0.0019, 0.3371, 0.5824], ["Si", 0.1667, 0.667, 0.5407], ["Si", 0.3341, 0.0001, 0.5411], ["Si", 0.167, 0.167, 0.5404], ["Si", 0.3338, 0.5007, 0.5406], ["Si", 0.5001, 0.8341, 0.541], ["Si", 0.5013, 0.3343, 0.5414], ["Si", 0.6666, 0.6668, 0.5412], ["Si", 0.833, 0.0001, 0.5409], ["Si", 0.6669, 0.1668, 0.5408], ["Si", 0.8336, 0.5004, 0.5412], ["Si", 0.9994, 0.833, 0.5413], ["Si", 1.0, 0.3342, 0.541], ["C", 0.1667, 0.5, 0.5272], ["C", 0.3333, 0.8333, 0.5272], ["C", 0.1667, 1.0, 0.5272], ["C", 0.3333, 0.3333, 0.5272], ["C", 0.5, 0.6667, 0.5272], ["C", 0.5, 0.1667, 0.5272], ["C", 0.6667, 0.5, 0.5272], ["C", 0.8333, 0.8333, 0.5272], ["C", 0.6667, 1.0, 0.5272], ["C", 0.8333, 0.3333, 0.5272], ["C", 0.0, 0.6667, 0.5272], ["C", 0.0, 0.1667, 0.5272], ["Si", 0.1667, 0.5, 0.486], ["Si", 0.3333, 0.8333, 0.486], ["Si", 0.1667, 1.0, 0.486], ["Si", 0.3333, 0.3333, 0.486], ["Si", 0.5, 0.6667, 0.486], ["Si", 0.5, 0.1667, 0.486], ["Si", 0.6667, 0.5, 0.486], ["Si", 0.8333, 0.8333, 0.486], ["Si", 0.6667, 1.0, 0.486], ["Si", 0.8333, 0.3333, 0.486], ["Si", 0.0, 0.6667, 0.486], ["Si", 0.0, 0.1667, 0.486], ["C", 0.1667, 0.6667, 0.4723], ["C", 0.3333, 0.0, 0.4723], ["C", 0.1667, 0.1667, 0.4723], ["C", 0.3333, 0.5, 0.4723], ["C", 0.5, 0.8333, 0.4723], ["C", 0.5, 0.3333, 0.4723], ["C", 0.6667, 0.6667, 0.4723], ["C", 0.8333, 0.0, 0.4723], ["C", 0.6667, 0.1667, 0.4723], ["C", 0.8333, 0.5, 0.4723], ["C", 0.0, 0.8333, 0.4723], ["C", 0.0, 0.3333, 0.4723], ["Si", 0.1667, 0.6667, 0.4313], ["Si", 0.3333, 0.0, 0.4313], ["Si", 0.1667, 0.1667, 0.4313], ["Si", 0.3333, 0.5, 0.4313], ["Si", 0.5, 0.8333, 0.4313], ["Si", 0.5, 0.3333, 0.4313], ["Si", 0.6667, 0.6667, 0.4313], ["Si", 0.8333, 0.0, 0.4313], ["Si", 0.6667, 0.1667, 0.4313], ["Si", 0.8333, 0.5, 0.4313], ["Si", 0.0, 0.8333, 0.4313], ["Si", 0.0, 0.3333, 0.4313], ["C", 1.0, 0.5, 0.4178], ["C", 0.1667, 0.8333, 0.4178], ["C", 0.0, 0.0, 0.4178], ["C", 0.1667, 0.3333, 0.4178], ["C", 0.3333, 0.6667, 0.4178], ["C", 0.3333, 0.1667, 0.4178], ["C", 0.5, 0.5, 0.4178], ["C", 0.6667, 0.8333, 0.4178], ["C", 0.5, 1.0, 0.4178], ["C", 0.6667, 0.3333, 0.4178], ["C", 0.8333, 0.6667, 0.4178], ["C", 0.8333, 0.1667, 0.4178], ["Si", 1.0, 0.5, 0.3766], ["Si", 0.1667, 0.8333, 0.3766], ["Si", 0.0, 0.0, 0.3766], ["Si", 0.1667, 0.3333, 0.3766], ["Si", 0.3333, 0.6667, 0.3766], ["Si", 0.3333, 0.1667, 0.3766], ["Si", 0.5, 0.5, 0.3766], ["Si", 0.6667, 0.8333, 0.3766], ["Si", 0.5, 1.0, 0.3766], ["Si", 0.6667, 0.3333, 0.3766], ["Si", 0.8333, 0.6667, 0.3766], ["Si", 0.8333, 0.1667, 0.3766], ["C", 0.1667, 0.6667, 0.3629], ["C", 0.3333, 0.0, 0.3629], ["C", 0.1667, 0.1667, 0.3629], ["C", 0.3333, 0.5, 0.3629], ["C", 0.5, 0.8333, 0.3629], ["C", 0.5, 0.3333, 0.3629], ["C", 0.6667, 0.6667, 0.3629], ["C", 0.8333, 0.0, 0.3629], ["C", 0.6667, 0.1667, 0.3629], ["C", 0.8333, 0.5, 0.3629], ["C", 0.0, 0.8333, 0.3629], ["C", 0.0, 0.3333, 0.3629], ["H", 0.1667, 0.6667, 0.3397], ["H", 0.3333, 0.0, 0.3397], ["H", 0.1667, 0.1667, 0.3397], ["H", 0.3333, 0.5, 0.3397], ["H", 0.5, 0.8333, 0.3397], ["H", 0.5, 0.3333, 0.3397], ["H", 0.6667, 0.6667, 0.3397], ["H", 0.8333, 0.0, 0.3397], ["H", 0.6667, 0.1667, 0.3397], ["H", 0.8333, 0.5, 0.3397], ["H", 0.0, 0.8333, 0.3397], ["H", 0.0, 0.3333, 0.3397], ["Si", 0.0013, 0.5039, 0.9993], ["Si", 0.1643, 0.8332, 0.9992], ["Si", 0.001, 0.0041, 0.0001], ["Si", 0.1668, 0.3347, 0.0001], ["Si", 0.3297, 0.6682, 0.9994], ["Si", 0.3311, 0.17, 0.9994], ["Si", 0.5035, 0.5048, 0.9998], ["Si", 0.6676, 0.8335, 0.0005], ["Si", 0.4995, 0.0034, 0.0], ["Si", 0.6671, 0.3329, 0.0003], ["Si", 0.8323, 0.6678, 0.0006], ["Si", 0.8286, 0.1658, 0.9998], ["C", 0.1655, 0.6683, 0.0139], ["C", 0.3313, 0.0018, 0.0125], ["C", 0.1666, 0.1692, 0.0141], ["C", 0.3336, 0.5026, 0.0127], ["C", 0.4986, 0.8345, 0.0125], ["C", 0.5, 0.3346, 0.0127], ["C", 0.6674, 0.6684, 0.0147], ["C", 0.8335, 0.0021, 0.0137], ["C", 0.6651, 0.1672, 0.0144], ["C", 0.8335, 0.5006, 0.0134], ["C", 0.9998, 0.8359, 0.0134], ["C", 0.9987, 0.3347, 0.0123], ["Si", 0.1663, 0.6669, 0.0547], ["Si", 0.3328, 0.0003, 0.0542], ["Si", 0.1667, 0.167, 0.0548], ["Si", 0.3334, 0.5006, 0.0543], ["Si", 0.4995, 0.8334, 0.0543], ["Si", 0.5, 0.3335, 0.0543], ["Si", 0.6669, 0.6669, 0.0551], ["Si", 0.8335, 0.0003, 0.0547], ["Si", 0.6664, 0.1667, 0.055], ["Si", 0.8335, 0.5, 0.0546], ["Si", 0.0, 0.8338, 0.0545], ["Si", 0.9997, 0.3336, 0.0542], ["C", 0.1667, 0.5, 0.0683], ["C", 0.3333, 0.8333, 0.0683], ["C", 0.1667, 1.0, 0.0683], ["C", 0.3333, 0.3333, 0.0683], ["C", 0.5, 0.6667, 0.0683], ["C", 0.5, 0.1667, 0.0683], ["C", 0.6667, 0.5, 0.0683], ["C", 0.8333, 0.8333, 0.0683], ["C", 0.6667, 1.0, 0.0683], ["C", 0.8333, 0.3333, 0.0683], ["C", 0.0, 0.6667, 0.0683], ["C", 0.0, 0.1667, 0.0683], ["Si", 0.1667, 0.5, 0.1094], ["Si", 0.3333, 0.8333, 0.1094], ["Si", 0.1667, 1.0, 0.1094], ["Si", 0.3333, 0.3333, 0.1094], ["Si", 0.5, 0.6667, 0.1094], ["Si", 0.5, 0.1667, 0.1094], ["Si", 0.6667, 0.5, 0.1094], ["Si", 0.8333, 0.8333, 0.1094], ["Si", 0.6667, 1.0, 0.1094], ["Si", 0.8333, 0.3333, 0.1094], ["Si", 0.0, 0.6667, 0.1094], ["Si", 0.0, 0.1667, 0.1094], ["C", 0.1667, 0.6667, 0.1231], ["C", 0.3333, 0.0, 0.1231], ["C", 0.1667, 0.1667, 0.1231], ["C", 0.3333, 0.5, 0.1231], ["C", 0.5, 0.8333, 0.1231], ["C", 0.5, 0.3333, 0.1231], ["C", 0.6667, 0.6667, 0.1231], ["C", 0.8333, 0.0, 0.1231], ["C", 0.6667, 0.1667, 0.1231], ["C", 0.8333, 0.5, 0.1231], ["C", 0.0, 0.8333, 0.1231], ["C", 0.0, 0.3333, 0.1231], ["Si", 0.1667, 0.6667, 0.1641], ["Si", 0.3333, 0.0, 0.1641], ["Si", 0.1667, 0.1667, 0.1641], ["Si", 0.3333, 0.5, 0.1641], ["Si", 0.5, 0.8333, 0.1641], ["Si", 0.5, 0.3333, 0.1641], ["Si", 0.6667, 0.6667, 0.1641], ["Si", 0.8333, 0.0, 0.1641], ["Si", 0.6667, 0.1667, 0.1641], ["Si", 0.8333, 0.5, 0.1641], ["Si", 0.0, 0.8333, 0.1641], ["Si", 0.0, 0.3333, 0.1641], ["C", 1.0, 0.5, 0.1777], ["C", 0.1667, 0.8333, 0.1777], ["C", 0.0, 0.0, 0.1777], ["C", 0.1667, 0.3333, 0.1777], ["C", 0.3333, 0.6667, 0.1777], ["C", 0.3333, 0.1667, 0.1777], ["C", 0.5, 0.5, 0.1777], ["C", 0.6667, 0.8333, 0.1777], ["C", 0.5, 1.0, 0.1777], ["C", 0.6667, 0.3333, 0.1777], ["C", 0.8333, 0.6667, 0.1777], ["C", 0.8333, 0.1667, 0.1777], ["Si", 1.0, 0.5, 0.2188], ["Si", 0.1667, 0.8333, 0.2188], ["Si", 0.0, 0.0, 0.2188], ["Si", 0.1667, 0.3333, 0.2188], ["Si", 0.3333, 0.6667, 0.2188], ["Si", 0.3333, 0.1667, 0.2188], ["Si", 0.5, 0.5, 0.2188], ["Si", 0.6667, 0.8333, 0.2188], ["Si", 0.5, 1.0, 0.2188], ["Si", 0.6667, 0.3333, 0.2188], ["Si", 0.8333, 0.6667, 0.2188], ["Si", 0.8333, 0.1667, 0.2188], ["C", 0.1667, 0.6667, 0.2325], ["C", 0.3333, 0.0, 0.2325], ["C", 0.1667, 0.1667, 0.2325], ["C", 0.3333, 0.5, 0.2325], ["C", 0.5, 0.8333, 0.2325], ["C", 0.5, 0.3333, 0.2325], ["C", 0.6667, 0.6667, 0.2325], ["C", 0.8333, 0.0, 0.2325], ["C", 0.6667, 0.1667, 0.2325], ["C", 0.8333, 0.5, 0.2325], ["C", 0.0, 0.8333, 0.2325], ["C", 0.0, 0.3333, 0.2325], ["H", 0.1667, 0.6667, 0.2558], ["H", 0.3333, 0.0, 0.2558], ["H", 0.1667, 0.1667, 0.2558], ["H", 0.3333, 0.5, 0.2558], ["H", 0.5, 0.8333, 0.2558], ["H", 0.5, 0.3333, 0.2558], ["H", 0.6667, 0.6667, 0.2558], ["H", 0.8333, 0.0, 0.2558], ["H", 0.6667, 0.1667, 0.2558], ["H", 0.8333, 0.5, 0.2558], ["H", 0.0, 0.8333, 0.2558], ["H", 0.0, 0.3333, 0.2558], ["O", 0.135, 0.0446, 0.6853], ["Mg", 0.3551, 0.5405, 0.8923], ["O", 0.8111, 0.3182, 0.9162], ["O", 0.6872, 0.2687, 0.7543], ["Nb", 0.883, 0.2041, 0.892], ["Nb", 0.2088, 0.0567, 0.7231], ["O", 0.9178, 0.2189, 0.6873], ["O", 0.1539, 0.822, 0.9637], ["Nb", 0.1801, 0.1686, 0.6523], ["O", 0.7078, 0.749, 0.7506], ["O", 0.2996, 0.8408, 0.9129], ["O", 0.8202, 0.0293, 0.7381], ["Nb", 0.1553, 0.689, 0.661], ["O", 0.1815, 0.3362, 0.6306], ["Mg", 0.6802, 0.6984, 0.6545], ["O", 0.3181, 0.1809, 0.9636], ["O", 0.2814, 0.5233, 0.85], ["Mg", 0.7381, 0.976, 0.7801], ["Mg", 0.832, 0.997, 0.9419], ["O", 0.6352, 0.9955, 0.6863], ["O", 0.3206, 0.828, 0.6799], ["O", 0.4023, 0.0971, 0.7215], ["O", 0.5234, 0.5212, 0.7979], ["Mg", 0.9107, 0.7259, 0.7115], ["O", 0.7936, 0.5479, 0.7341], ["O", 0.0047, 0.3629, 0.756], ["Nb", 0.8639, 0.6408, 0.8812], ["O", 0.5118, 0.6794, 0.9155], ["O", 0.3307, 0.6686, 0.6311], ["O", 0.0733, 0.0305, 0.8272], ["O", 0.6733, 0.2607, 0.817], ["Nb", 0.3393, 0.5147, 0.6612], ["O", 0.5293, 0.5578, 0.865], ["Mg", 0.9993, 0.8411, 0.9418], ["O", 0.692, 0.5321, 0.9142], ["O", 0.5111, 0.8218, 0.7306], ["Nb", 0.4129, 0.47, 0.8341], ["O", 0.7789, 0.7851, 0.6927], ["O", 0.2316, 0.357, 0.7991], ["O", 0.4914, 0.5161, 0.6321], ["Nb", 0.6487, 0.6701, 0.9356], ["O", 0.1677, 0.8222, 0.631], ["Mg", 0.8275, 0.4974, 0.9416], ["O", 0.8604, 0.7946, 0.8623], ["Nb", 0.1697, 0.6609, 0.9354], ["O", 0.8311, 0.0548, 0.8638], ["Nb", 0.567, 0.1648, 0.786], ["O", 0.1666, 0.0282, 0.9152], ["Mg", 0.8732, 0.4535, 0.7599], ["O", 0.5103, 0.0247, 0.9644], ["O", 0.1725, 0.3285, 0.9642], ["O", 0.3236, 0.1651, 0.631], ["Nb", 0.6702, 0.5715, 0.7667], ["O", 0.904, 0.1428, 0.8022], ["O", 0.0084, 0.5185, 0.9632], ["Mg", 0.8295, 0.4966, 0.6539], ["O", 0.8394, 0.1724, 0.6308], ["O", 0.801, 0.5453, 0.7901], ["Nb", 0.6884, 0.8641, 0.7177], ["O", 0.8103, 0.6498, 0.6325], ["O", 0.9892, 0.6677, 0.917], ["O", 0.5211, 0.5238, 0.9649], ["O", 0.0086, 0.5222, 0.6318], ["O", 0.6771, 0.8307, 0.9653], ["Mg", 0.4494, 0.9439, 0.711], ["Mg", 0.1115, 0.5388, 0.8561], ["O", 0.0124, 0.1801, 0.9159], ["O", 0.8275, 0.8257, 0.9207], ["O", 0.1748, 0.1951, 0.7415], ["O", 0.1809, 0.5533, 0.9058], ["O", 0.3815, 0.2931, 0.8476], ["O", 0.659, 0.8366, 0.6311], ["O", 0.2913, 0.3347, 0.6791], ["Mg", 0.278, 0.1048, 0.8279], ["O", 0.5051, 0.1743, 0.9087], ["Mg", 0.9925, 0.2179, 0.7266], ["O", 0.5245, 0.0153, 0.632], ["Mg", 0.8251, 0.4569, 0.8277], ["O", 0.305, 0.9987, 0.8601], ["O", 0.8314, 0.665, 0.9651], ["Mg", 0.6261, 0.34, 0.7207], ["O", 0.0171, 0.0308, 0.6307], ["Nb", 0.3194, 0.0103, 0.8988], ["O", 0.3798, 0.1579, 0.7894], ["O", 0.6987, 0.0451, 0.9146], ["Mg", 0.5018, 0.8501, 0.6536], ["Mg", 0.3441, 0.3108, 0.7708], ["O", 0.6944, 0.3284, 0.6314], ["O", 0.5191, 0.4119, 0.7462], ["Nb", 0.7568, 0.1825, 0.6669], ["Nb", 0.885, 0.9491, 0.8375], ["O", 0.5668, 0.9951, 0.7847], ["O", 0.3335, 0.3462, 0.9097], ["O", 0.7277, 0.4687, 0.8631], ["O", 0.3051, 0.6671, 0.9637], ["O", 0.4969, 0.6708, 0.6779], ["O", 0.0028, 0.6384, 0.8582], ["O", 0.7599, 0.8525, 0.8083], ["O", 0.0106, 0.4633, 0.8131], ["O", 0.0074, 0.0135, 0.9641], ["Nb", 0.2028, 0.2169, 0.9357], ["Nb", 0.6471, 0.1597, 0.9366], ["O", 0.7245, 0.3233, 0.6855], ["O", 0.6779, 0.3262, 0.9644], ["O", 0.9624, 0.3463, 0.8661], ["O", 0.1888, 0.5338, 0.6767], ["Nb", 0.0432, 0.3289, 0.7945], ["Mg", 0.5388, 0.3858, 0.8853], ["O", 0.8074, 0.1506, 0.9644], ["O", 0.9903, 0.6529, 0.6812], ["O", 0.0826, 0.8742, 0.7338]]}, "structure_after_r2scan": {"lattice_angstrom": [[9.228, 5.328, 0.0], [-9.228, 5.328, 0.0], [0.0, 0.0, 46.022]], "sites_fractional": [["Si", 0.0019, 0.5019, 0.595], ["Si", 0.1669, 0.831, 0.5957], ["Si", 0.9989, 0.0012, 0.5947], ["Si", 0.1676, 0.3328, 0.5945], ["Si", 0.3328, 0.6663, 0.5946], ["Si", 0.3326, 0.1651, 0.5945], ["Si", 0.4985, 0.5005, 0.5957], ["Si", 0.6656, 0.8329, 0.596], ["Si", 0.5045, 0.0017, 0.5976], ["Si", 0.6674, 0.3328, 0.5972], ["Si", 0.8305, 0.6633, 0.5963], ["Si", 0.8317, 0.1676, 0.5954], ["C", 0.1677, 0.6667, 0.5811], ["C", 0.3345, 0.9993, 0.583], ["C", 0.1665, 0.1662, 0.5811], ["C", 0.3325, 0.4996, 0.5816], ["C", 0.4997, 0.8331, 0.5821], ["C", 0.4994, 0.3332, 0.5829], ["C", 0.666, 0.6662, 0.5821], ["C", 0.8323, 0.0004, 0.5823], ["C", 0.6667, 0.1673, 0.582], ["C", 0.834, 0.4998, 0.5819], ["C", 0.9993, 0.833, 0.5831], ["C", 0.0007, 0.3333, 0.5824], ["Si", 0.1669, 0.6668, 0.5405], ["Si", 0.3339, 0.9997, 0.5413], ["Si", 0.1666, 0.1666, 0.5404], ["Si", 0.3333, 0.5, 0.5406], ["Si", 0.4999, 0.8334, 0.5411], ["Si", 0.5002, 0.3334, 0.5413], ["Si", 0.6664, 0.6664, 0.5411], ["Si", 0.8326, 0.9998, 0.541], ["Si", 0.6665, 0.1667, 0.5412], ["Si", 0.8332, 0.4998, 0.5411], ["Si", 0.9996, 0.833, 0.5413], ["Si", 0.9998, 0.3333, 0.5409], ["C", 0.1667, 0.5, 0.5272], ["C", 0.3333, 0.8333, 0.5272], ["C", 0.1667, 1.0, 0.5272], ["C", 0.3333, 0.3333, 0.5272], ["C", 0.5, 0.6667, 0.5272], ["C", 0.5, 0.1667, 0.5272], ["C", 0.6667, 0.5, 0.5272], ["C", 0.8333, 0.8333, 0.5272], ["C", 0.6667, 1.0, 0.5272], ["C", 0.8333, 0.3333, 0.5272], ["C", 0.0, 0.6667, 0.5272], ["C", 0.0, 0.1667, 0.5272], ["Si", 0.1667, 0.5, 0.486], ["Si", 0.3333, 0.8333, 0.486], ["Si", 0.1667, 1.0, 0.486], ["Si", 0.3333, 0.3333, 0.486], ["Si", 0.5, 0.6667, 0.486], ["Si", 0.5, 0.1667, 0.486], ["Si", 0.6667, 0.5, 0.486], ["Si", 0.8333, 0.8333, 0.486], ["Si", 0.6667, 1.0, 0.486], ["Si", 0.8333, 0.3333, 0.486], ["Si", 0.0, 0.6667, 0.486], ["Si", 0.0, 0.1667, 0.486], ["C", 0.1667, 0.6667, 0.4723], ["C", 0.3333, 0.0, 0.4723], ["C", 0.1667, 0.1667, 0.4723], ["C", 0.3333, 0.5, 0.4723], ["C", 0.5, 0.8333, 0.4723], ["C", 0.5, 0.3333, 0.4723], ["C", 0.6667, 0.6667, 0.4723], ["C", 0.8333, 0.0, 0.4723], ["C", 0.6667, 0.1667, 0.4723], ["C", 0.8333, 0.5, 0.4723], ["C", 0.0, 0.8333, 0.4723], ["C", 0.0, 0.3333, 0.4723], ["Si", 0.1667, 0.6667, 0.4313], ["Si", 0.3333, 0.0, 0.4313], ["Si", 0.1667, 0.1667, 0.4313], ["Si", 0.3333, 0.5, 0.4313], ["Si", 0.5, 0.8333, 0.4313], ["Si", 0.5, 0.3333, 0.4313], ["Si", 0.6667, 0.6667, 0.4313], ["Si", 0.8333, 0.0, 0.4313], ["Si", 0.6667, 0.1667, 0.4313], ["Si", 0.8333, 0.5, 0.4313], ["Si", 0.0, 0.8333, 0.4313], ["Si", 0.0, 0.3333, 0.4313], ["C", 1.0, 0.5, 0.4178], ["C", 0.1667, 0.8333, 0.4178], ["C", 0.0, 0.0, 0.4178], ["C", 0.1667, 0.3333, 0.4178], ["C", 0.3333, 0.6667, 0.4178], ["C", 0.3333, 0.1667, 0.4178], ["C", 0.5, 0.5, 0.4178], ["C", 0.6667, 0.8333, 0.4178], ["C", 0.5, 1.0, 0.4178], ["C", 0.6667, 0.3333, 0.4178], ["C", 0.8333, 0.6667, 0.4178], ["C", 0.8333, 0.1667, 0.4178], ["Si", 1.0, 0.5, 0.3766], ["Si", 0.1667, 0.8333, 0.3766], ["Si", 0.0, 0.0, 0.3766], ["Si", 0.1667, 0.3333, 0.3766], ["Si", 0.3333, 0.6667, 0.3766], ["Si", 0.3333, 0.1667, 0.3766], ["Si", 0.5, 0.5, 0.3766], ["Si", 0.6667, 0.8333, 0.3766], ["Si", 0.5, 1.0, 0.3766], ["Si", 0.6667, 0.3333, 0.3766], ["Si", 0.8333, 0.6667, 0.3766], ["Si", 0.8333, 0.1667, 0.3766], ["C", 0.1667, 0.6667, 0.3629], ["C", 0.3333, 0.0, 0.3629], ["C", 0.1667, 0.1667, 0.3629], ["C", 0.3333, 0.5, 0.3629], ["C", 0.5, 0.8333, 0.3629], ["C", 0.5, 0.3333, 0.3629], ["C", 0.6667, 0.6667, 0.3629], ["C", 0.8333, 0.0, 0.3629], ["C", 0.6667, 0.1667, 0.3629], ["C", 0.8333, 0.5, 0.3629], ["C", 0.0, 0.8333, 0.3629], ["C", 0.0, 0.3333, 0.3629], ["H", 0.1667, 0.6667, 0.3397], ["H", 0.3333, 0.0, 0.3397], ["H", 0.1667, 0.1667, 0.3397], ["H", 0.3333, 0.5, 0.3397], ["H", 0.5, 0.8333, 0.3397], ["H", 0.5, 0.3333, 0.3397], ["H", 0.6667, 0.6667, 0.3397], ["H", 0.8333, 0.0, 0.3397], ["H", 0.6667, 0.1667, 0.3397], ["H", 0.8333, 0.5, 0.3397], ["H", 0.0, 0.8333, 0.3397], ["H", 0.0, 0.3333, 0.3397], ["Si", 0.0014, 0.5014, 0.9998], ["Si", 0.1644, 0.8303, 0.9992], ["Si", 0.0017, 0.0021, 0.0001], ["Si", 0.1668, 0.3322, 0.0], ["Si", 0.3301, 0.6658, 0.9999], ["Si", 0.3312, 0.1675, 0.9996], ["Si", 0.5041, 0.5033, 0.9995], ["Si", 0.667, 0.8309, 0.0003], ["Si", 0.4999, 0.002, 0.9998], ["Si", 0.6671, 0.3309, 0.0004], ["Si", 0.8323, 0.6659, 0.0004], ["Si", 0.8286, 0.1635, 0.9999], ["C", 0.1659, 0.6664, 0.0141], ["C", 0.3315, 0.9996, 0.0124], ["C", 0.1667, 0.1673, 0.0141], ["C", 0.3339, 0.5003, 0.0127], ["C", 0.4989, 0.8331, 0.0124], ["C", 0.5002, 0.3332, 0.0126], ["C", 0.6675, 0.6667, 0.0146], ["C", 0.8335, 0.9999, 0.0135], ["C", 0.6655, 0.1657, 0.0144], ["C", 0.8336, 0.499, 0.0134], ["C", 0.0001, 0.834, 0.0132], ["C", 0.9988, 0.3324, 0.0123], ["Si", 0.1663, 0.6666, 0.0548], ["Si", 0.3328, 0.9998, 0.0542], ["Si", 0.1666, 0.1666, 0.0549], ["Si", 0.3335, 0.5001, 0.0543], ["Si", 0.4996, 0.8332, 0.0543], ["Si", 0.5, 0.3332, 0.0543], ["Si", 0.6669, 0.6667, 0.0549], ["Si", 0.8335, 0.9999, 0.0546], ["Si", 0.6664, 0.1664, 0.055], ["Si", 0.8334, 0.4997, 0.0546], ["Si", 0.0, 0.8335, 0.0545], ["Si", 0.9996, 0.3331, 0.0543], ["C", 0.1667, 0.5, 0.0683], ["C", 0.3333, 0.8333, 0.0683], ["C", 0.1667, 1.0, 0.0683], ["C", 0.3333, 0.3333, 0.0683], ["C", 0.5, 0.6667, 0.0683], ["C", 0.5, 0.1667, 0.0683], ["C", 0.6667, 0.5, 0.0683], ["C", 0.8333, 0.8333, 0.0683], ["C", 0.6667, 1.0, 0.0683], ["C", 0.8333, 0.3333, 0.0683], ["C", 0.0, 0.6667, 0.0683], ["C", 0.0, 0.1667, 0.0683], ["Si", 0.1667, 0.5, 0.1094], ["Si", 0.3333, 0.8333, 0.1094], ["Si", 0.1667, 1.0, 0.1094], ["Si", 0.3333, 0.3333, 0.1094], ["Si", 0.5, 0.6667, 0.1094], ["Si", 0.5, 0.1667, 0.1094], ["Si", 0.6667, 0.5, 0.1094], ["Si", 0.8333, 0.8333, 0.1094], ["Si", 0.6667, 1.0, 0.1094], ["Si", 0.8333, 0.3333, 0.1094], ["Si", 0.0, 0.6667, 0.1094], ["Si", 0.0, 0.1667, 0.1094], ["C", 0.1667, 0.6667, 0.1231], ["C", 0.3333, 0.0, 0.1231], ["C", 0.1667, 0.1667, 0.1231], ["C", 0.3333, 0.5, 0.1231], ["C", 0.5, 0.8333, 0.1231], ["C", 0.5, 0.3333, 0.1231], ["C", 0.6667, 0.6667, 0.1231], ["C", 0.8333, 0.0, 0.1231], ["C", 0.6667, 0.1667, 0.1231], ["C", 0.8333, 0.5, 0.1231], ["C", 0.0, 0.8333, 0.1231], ["C", 0.0, 0.3333, 0.1231], ["Si", 0.1667, 0.6667, 0.1641], ["Si", 0.3333, 0.0, 0.1641], ["Si", 0.1667, 0.1667, 0.1641], ["Si", 0.3333, 0.5, 0.1641], ["Si", 0.5, 0.8333, 0.1641], ["Si", 0.5, 0.3333, 0.1641], ["Si", 0.6667, 0.6667, 0.1641], ["Si", 0.8333, 0.0, 0.1641], ["Si", 0.6667, 0.1667, 0.1641], ["Si", 0.8333, 0.5, 0.1641], ["Si", 0.0, 0.8333, 0.1641], ["Si", 0.0, 0.3333, 0.1641], ["C", 1.0, 0.5, 0.1777], ["C", 0.1667, 0.8333, 0.1777], ["C", 0.0, 0.0, 0.1777], ["C", 0.1667, 0.3333, 0.1777], ["C", 0.3333, 0.6667, 0.1777], ["C", 0.3333, 0.1667, 0.1777], ["C", 0.5, 0.5, 0.1777], ["C", 0.6667, 0.8333, 0.1777], ["C", 0.5, 1.0, 0.1777], ["C", 0.6667, 0.3333, 0.1777], ["C", 0.8333, 0.6667, 0.1777], ["C", 0.8333, 0.1667, 0.1777], ["Si", 1.0, 0.5, 0.2188], ["Si", 0.1667, 0.8333, 0.2188], ["Si", 0.0, 0.0, 0.2188], ["Si", 0.1667, 0.3333, 0.2188], ["Si", 0.3333, 0.6667, 0.2188], ["Si", 0.3333, 0.1667, 0.2188], ["Si", 0.5, 0.5, 0.2188], ["Si", 0.6667, 0.8333, 0.2188], ["Si", 0.5, 1.0, 0.2188], ["Si", 0.6667, 0.3333, 0.2188], ["Si", 0.8333, 0.6667, 0.2188], ["Si", 0.8333, 0.1667, 0.2188], ["C", 0.1667, 0.6667, 0.2325], ["C", 0.3333, 0.0, 0.2325], ["C", 0.1667, 0.1667, 0.2325], ["C", 0.3333, 0.5, 0.2325], ["C", 0.5, 0.8333, 0.2325], ["C", 0.5, 0.3333, 0.2325], ["C", 0.6667, 0.6667, 0.2325], ["C", 0.8333, 0.0, 0.2325], ["C", 0.6667, 0.1667, 0.2325], ["C", 0.8333, 0.5, 0.2325], ["C", 0.0, 0.8333, 0.2325], ["C", 0.0, 0.3333, 0.2325], ["H", 0.1667, 0.6667, 0.2558], ["H", 0.3333, 0.0, 0.2558], ["H", 0.1667, 0.1667, 0.2558], ["H", 0.3333, 0.5, 0.2558], ["H", 0.5, 0.8333, 0.2558], ["H", 0.5, 0.3333, 0.2558], ["H", 0.6667, 0.6667, 0.2558], ["H", 0.8333, 0.0, 0.2558], ["H", 0.6667, 0.1667, 0.2558], ["H", 0.8333, 0.5, 0.2558], ["H", 0.0, 0.8333, 0.2558], ["H", 0.0, 0.3333, 0.2558], ["O", 0.1554, 0.0266, 0.685], ["Mg", 0.3579, 0.5217, 0.8923], ["O", 0.8144, 0.3131, 0.9166], ["O", 0.691, 0.2194, 0.7601], ["Nb", 0.8742, 0.1777, 0.89], ["Nb", 0.2183, 0.0099, 0.7222], ["O", 0.9545, 0.1549, 0.6854], ["O", 0.1526, 0.8143, 0.9636], ["Nb", 0.169, 0.1549, 0.6543], ["O", 0.6897, 0.6891, 0.7509], ["O", 0.306, 0.8319, 0.9155], ["O", 0.8102, 0.9672, 0.7373], ["Nb", 0.1551, 0.6763, 0.6601], ["O", 0.1814, 0.3288, 0.6309], ["Mg", 0.6757, 0.6794, 0.653], ["O", 0.3175, 0.1746, 0.9638], ["O", 0.2593, 0.4755, 0.8513], ["Mg", 0.7155, 0.9101, 0.7787], ["Mg", 0.8323, 0.993, 0.9425], ["O", 0.6407, 0.9516, 0.6874], ["O", 0.319, 0.8108, 0.6805], ["O", 0.4147, 0.0569, 0.7238], ["O", 0.4968, 0.4639, 0.7977], ["Mg", 0.9018, 0.6722, 0.7137], ["O", 0.7934, 0.4965, 0.7381], ["O", 0.0046, 0.2889, 0.7543], ["Nb", 0.8638, 0.6137, 0.8799], ["O", 0.5161, 0.6706, 0.9136], ["O", 0.3273, 0.6594, 0.6311], ["O", 0.0624, 0.977, 0.8247], ["O", 0.6583, 0.1963, 0.8233], ["Nb", 0.3362, 0.4989, 0.6611], ["O", 0.5144, 0.5216, 0.8643], ["Mg", 0.9998, 0.8351, 0.9412], ["O", 0.6953, 0.526, 0.9141], ["O", 0.5022, 0.7733, 0.7327], ["Nb", 0.3912, 0.4226, 0.8346], ["O", 0.7643, 0.7219, 0.6934], ["O", 0.2131, 0.2974, 0.8011], ["O", 0.489, 0.5105, 0.6316], ["Nb", 0.6522, 0.6661, 0.9351], ["O", 0.1656, 0.8124, 0.6312], ["Mg", 0.8302, 0.4941, 0.9419], ["O", 0.8536, 0.7656, 0.8627], ["Nb", 0.1712, 0.6529, 0.9364], ["O", 0.8452, 0.0337, 0.8632], ["Nb", 0.5622, 0.1124, 0.7904], ["O", 0.1667, 0.017, 0.9157], ["Mg", 0.8707, 0.4097, 0.7671], ["O", 0.5127, 0.0239, 0.9641], ["O", 0.1706, 0.3224, 0.9641], ["O", 0.3116, 0.1591, 0.6312], ["Nb", 0.6567, 0.5149, 0.769], ["O", 0.885, 0.0783, 0.8022], ["O", 0.0087, 0.5134, 0.9635], ["Mg", 0.8356, 0.4917, 0.6503], ["O", 0.8362, 0.1739, 0.6314], ["O", 0.7743, 0.4878, 0.7951], ["Nb", 0.6717, 0.8006, 0.7174], ["O", 0.8177, 0.6512, 0.6317], ["O", 0.9925, 0.6573, 0.9165], ["O", 0.523, 0.5212, 0.9645], ["O", 0.0113, 0.5143, 0.6306], ["O", 0.6756, 0.8264, 0.965], ["Mg", 0.453, 0.9011, 0.7122], ["Mg", 0.1089, 0.5107, 0.8646], ["O", 0.0109, 0.1731, 0.9149], ["O", 0.828, 0.8257, 0.9214], ["O", 0.1778, 0.1367, 0.743], ["O", 0.1836, 0.5424, 0.9064], ["O", 0.3652, 0.2511, 0.8495], ["O", 0.6618, 0.8298, 0.6314], ["O", 0.2903, 0.3235, 0.6799], ["Mg", 0.2685, 0.0625, 0.8292], ["O", 0.5064, 0.1657, 0.9088], ["Mg", 0.9973, 0.1442, 0.7271], ["O", 0.518, 0.9995, 0.6322], ["Mg", 0.8185, 0.3939, 0.8321], ["O", 0.2993, 0.966, 0.8623], ["O", 0.8327, 0.6617, 0.9649], ["Mg", 0.6319, 0.2818, 0.7246], ["O", 0.0119, 0.024, 0.6308], ["Nb", 0.3205, 0.9976, 0.9003], ["O", 0.3782, 0.1104, 0.7923], ["O", 0.7006, 0.0391, 0.9134], ["Mg", 0.4982, 0.8344, 0.6527], ["Mg", 0.3389, 0.2591, 0.773], ["O", 0.674, 0.3376, 0.6318], ["O", 0.5156, 0.3529, 0.7481], ["Nb", 0.7838, 0.1359, 0.6707], ["Nb", 0.8776, 0.9128, 0.835], ["O", 0.5515, 0.9379, 0.7877], ["O", 0.3313, 0.3314, 0.9107], ["O", 0.7228, 0.4385, 0.8642], ["O", 0.3062, 0.6607, 0.964], ["O", 0.4967, 0.6558, 0.6786], ["O", 0.0016, 0.6079, 0.8571], ["O", 0.7467, 0.7963, 0.8084], ["O", 0.9736, 0.4005, 0.8046], ["O", 0.0093, 0.0108, 0.964], ["Nb", 0.1983, 0.2054, 0.9366], ["Nb", 0.6547, 0.1605, 0.9369], ["O", 0.745, 0.263, 0.6897], ["O", 0.6796, 0.3233, 0.9644], ["O", 0.9322, 0.3226, 0.8632], ["O", 0.1848, 0.5179, 0.6758], ["Nb", 0.0255, 0.2658, 0.7932], ["Mg", 0.5383, 0.3673, 0.8868], ["O", 0.8078, 0.1467, 0.9644], ["O", 0.9855, 0.6251, 0.6804], ["O", 0.0872, 0.8273, 0.7318]]}, "definitions": "The barrier for holes is the channel's valence edge less the insulator's, and that for electrons is the insulator's conduction edge less the channel's. By our own rule, the glass's valence edge passes over one filled level for every 20 anions, which in oxides usually puts it 0.2 to 0.7 eV under the highest, and with nitrogen can put it further. Its conduction edge passes over up to as many empty levels that are spread over fewer than ten atoms.", "run_times": ["r²SCAN and HSE06 on the channel's crystal (8 atoms): 8 s on 16 vCPUs (Intel Xeon).", "melt, quench and vibrations of the glass with PET-MAD, 6 runs (110 atoms): 2,274 to 3,875 s each on 4 vCPUs (AMD EPYC).", "r²SCAN relaxation of the glass in the DFT code, 6 runs (110 atoms): 249 to 923 s each on 16 vCPUs (AMD EPYC, Intel Xeon).", "levels of the glass in the DFT code, once with HSE06 and twice with dielectric-dependent PBE0, 6 runs (110 atoms): 264 to 522 s each on 16 vCPUs (AMD EPYC, Intel Xeon).", "melt and quench of the insulator on the channel with PET-MAD, 10 runs (279 atoms): 679 to 2,061 s each on 16 vCPUs (AMD EPYC, Intel Xeon).", "r²SCAN relaxation of the stack in the DFT code, 10 runs (375 atoms): 231 to 369 s each on 16 vCPUs (AMD EPYC, Intel Xeon)."]}